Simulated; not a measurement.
{"formula": "PdN2F2", "space_group": "C2/m", "property": "relaxed structure and formation energy", "method": {"name": "r²SCAN+rVV10", "program": "dft", "known_error": "On crystals of molecules or chains in our tests, it missed measured formation enthalpies by 0.07 eV per atom and volumes by 3% on average; but in 131 F-rich crystals, r²SCAN+rVV10, mostly without a U, made every volume smaller than the measured one, by 6% on average. Its competing phases and elements may have used any of our builds. Put on one zero, their energies agreed within 0.13 meV per atom in nine of ten, but about one magnetic run in fifty ended in another state."}, "notes": ["The hull is built from a list of measured and predicted phases of these elements, in the same method. Most of those were relaxed by a learned potential and then loosely by DFT, which in a few left the potential's cell as it was.", "In our tests the cohesive energies of 22 transition metals missed by 0.4 eV per atom on average, and a compound carries its elements' errors in proportion.", "The formation energy is relative to fcc Pd (ferromagnetic in r²SCAN+rVV10, unlike the real metal; the moments lower that metal by about 10 meV per Pd atom), N₂ molecules and F₂ molecules.", "Our list of phases has no other structure of this formula, so none was compared."], "caution": "Some of these results are doubtful; see the notes after them.", "values": {"formation_energy_eV_per_atom": -0.748, "energy_above_hull_meV_per_atom": 128, "cohesive_energy_eV_per_atom": 3.91, "band_gap_eV": 1.09, "gap_is_direct": false, "least_direct_gap_eV": 1.33, "density_g_per_cm3": 3.62, "volume_Å3_per_atom": 15.8, "magnetic_order": "none", "dimensions_of_bonding": 1, "is_polar": false, "nearest_neighbours_Å": {"N–N": 1.09, "Pd–F": 2.0}, "neighbours": {"Pd": "4 F at 2.00 Å [PdF₄ square, angles 81 to 99°]", "N": "1 N at 1.09 Å", "F": "2 Pd at 2.00 Å (99° apart)"}, "shortest_distances_of_other_pairs_Å": {"Pd–Pd": 3.04}, "lowest_mixture_of_other_formulas": [{"formula": "PdF2", "space_group": "Pa-3", "share_of_atoms": 0.6, "formation_energy_eV_per_atom": -1.429, "structure_is_from": "the Materials Project"}, {"formula": "N2", "space_group": "P4_2/mnm", "share_of_atoms": 0.4, "formation_energy_eV_per_atom": -0.047, "structure_is_from": "the Materials Project"}], "energy_above_that_mixture_meV_per_atom": 128}, "structure": {"cell": {"a": 7.468, "b": 3.037, "c": 6.966, "beta": 90.06}, "sites": [["Pd", "2a", 0, 0, 0], ["N", "4i", 0.0574, 0, 0.4513], ["F", "4i", 0.3711, 0, 0.1271]], "relaxed_in": "r²SCAN+rVV10", "before_relaxation": {"source": "a calculated one from the Alexandria database", "space_group": "P-1", "cell": {"a": 3.102, "b": 4.288, "c": 8.185, "alpha": 75.03, "beta": 84.16, "gamma": 68.99}, "sites": [["Pd", "1a", 0, 0, 0], ["N", "2i", 0.0509, 0.8989, 0.4636], ["F", "2i", 0.3736, 0.197, 0.1083]]}}, "notes_on_the_results": {"notes": ["DFT reaches this structure both by itself and after a learned potential has taken the relaxation's first steps. No distortion of lower symmetry was looked for, except any that an order of spins or orbitals brings, so the crystal may be unstable against one.", "The crystal's relaxation began in space group P-1 with 5 atoms in the primitive cell, and ended within 0.03 Å of the higher symmetry of space group C2/m.", "Through its 4 F, Pd shares edges with 2 Pd. That count leaves out N.", "The strongest bonds, judged by their lengths, form chains and separate N₂ groups, and the shortest contact between those is Pd–F at 2.91 Å. That joins two of one kind of part, and not parts of different kinds.", "The PdF₂ in the mixture lies 18 meV per atom below its usual form, which is in space group P4_2/mnm (COD 2310524).", "No moments survive from a start with parallel spins.", "The band gap is indirect, from the zone-boundary point k = (0, 0, 0.5) to a point near k = (1, 0.37, −0.5). The least direct gap lies at the zone-boundary point k = (0.5, 0.5, −0.5). Here k is in the reciprocal axes of the conventional cell.", "In our tests on compounds of Rh, Ir, Pd, Pt or Au with oxygen or a halogen, so narrow a gap in r²SCAN+rVV10 was typically 45 to 65% narrower than HSE06's, which may itself be too wide."]}, "run_times": {"relaxation_and_ground_state": ["The learned potential PET-MAD, first guess at the structure, which DFT may not use (5 atoms): 18 s on 4 vCPUs (AMD EPYC).", "r²SCAN+rVV10 single point, 2 runs (5 atoms, 112 k-points, spin-polarised): 11 to 12 s each on 4 vCPUs (AMD EPYC).", "r²SCAN+rVV10 relaxation, 3 runs (5 atoms): from 12 s (96 k-points, 7 steps) to 19 s (112 k-points, 11 steps) on 4 vCPUs (AMD EPYC), summing to 46 s.", "r²SCAN+rVV10 relaxation, 2 runs (5 atoms, 2 steps): 5 s (140 k-points) and 9 s (540 k-points) on 16 vCPUs (AMD EPYC).", "r²SCAN+rVV10 single point with band energies (5 atoms, 140 k-points, bands at 375 k-points): 6 s on 16 vCPUs (AMD EPYC).", "r²SCAN+rVV10 single point with band energies (5 atoms, 140 k-points, bands at 135 k-points): 8 s on 4 vCPUs (AMD EPYC).", "Together these used 12 vCPU-minutes."]}}